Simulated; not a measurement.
{"property": "core-level binding energies and their shifts (XPS)", "surface": "hydroxylated hexagonal La₂O₃(0001), with 10.0 OH per nm²", "species": "What this step leaves on the surface.", "step": "Later ligand exchange, on hydroxylated hexagonal La₂O₃(0001), with 10.0 OH per nm²: first AlMe₂Cl monomer binds at O–H and loses Me as CH₄; and in this step the grafted group loses Me as CH₄ to another O–H", "equation": "O–H* + O–AlMeCl* → (O)₂AlCl* + CH₄", "notation": "A star marks what is bound to the surface. The atoms before a grafted atom count the surface's hydrogens that its ligands have taken, and it may be bonded to more. Me is methyl.", "molecules": ["AlMe₂Cl, chlorodimethylaluminium (DMAC)", "CH₄, methane"], "structure_from": "r²SCAN+rVV10 in our DFT code relaxed it, after a search with a learned potential. In that functional the step's energy is -0.45 eV, where a negative one is downhill. That doesn't show that the step occurs, and the product may have lower forms.", "series": ["Core levels after a step on several surfaces: first AlMe₂Cl monomer binds at X–H and loses Me as CH₄; and in this step the grafted group loses Me as CH₄ to another X–H, changing the surface", "Core levels after a step on hydroxylated hexagonal La₂O₃(0001), with 10.0 OH per nm²: first a precursor of Al binds at O–H and loses Me as CH₄; and in this step the grafted group loses Me as CH₄ to another O–H, changing the rest of the precursor", "Core levels after a step on hydroxylated hexagonal La₂O₃(0001), with 10.0 OH per nm²: AlMe₂Cl monomer loses one Me after another, the first as it arrives from the gas, changing the number of ligands already lost"], "slab": "The slab was cut from the bulk crystal, with 2 layers of five planes, of which the lowest is held. Water was split on it, at places that were sought with the learned potential PET-MAD and ranked in r²SCAN+rVV10. Its top layer is an oxyhydroxide, with one OH in twelve buried. Its back is bare and relaxed. Here its cell has 60 O, 36 La, 10 H, Al and Cl in all, on 1.20 nm², which makes 0.83 of the added species per nm². The ending has many forms. This is the lowest that a search found in this cell, and an adsorbate may bring about a lower one. The clean face is metastable, as a rearranged form of a slab of 108 atoms lies about 0.2 eV lower in r²SCAN+rVV10.", "definition": "A binding energy is the energy that takes one electron out of that atom's core shell, with the other electrons relaxed and the nuclei held, as in the main line of an X-ray photoelectron spectrum (XPS). It counts from the clean face's vacuum level, with the substrate's own lines held where they are on the clean face, as spectra are aligned in practice. A measured spectrum counts from the sample's Fermi level, and so lies several eV lower, so it's the distances between the lines here, the substrate's included, that compare with one. A shift is this line less the other, so that a positive one is a higher binding energy. Its initial-state part is the change in the depth of the shell's Kohn–Sham level without a hole, and its final-state part is the rest, which is negative where the hole is better screened. Satellites, multiplets and vibrations are left out.", "method": "Plane-wave PAW DFT in VASP 6.6.1, in r²SCAN, HSE06 and PBEsol, all on that one structure, with a cutoff of 450 eV, real-space projectors, Gaussian smearing of 0.05 eV, the Γ point, and the Coulomb kernel cut off across the vacuum. The PAW files are O, La, H, Al_GW and Cl_GW. Each energy is the difference of two self-consistent total energies, with and without the hole (ΔSCF). The hole is spherical and has no spin, and the rest of the core is frozen. The runs have no spin. The electron leaves the slab. Our own classical correction turns the thin slab, with a hole in every cell, into a thick solid with one hole. It treats the hole as a charge in a layered dielectric (after Komsa and Pasquarello, Phys. Rev. Lett. 110, 095505, 2013), whose permittivity is the slab's own answer to a field in r²SCAN. With a hole the bands' fillings are held, with few or no empty bands, so VASP's warnings of too few bands and of their order are expected. The energy is minimised until a step gains under 3 meV, or for at most 16 steps (twice, if those still gain over 30), in PBEsol from the ground state's orbitals, and then in each other functional from the last one's. That aims at the state which grows out of the ground state, though where the hole pulls an empty level down, electrons can drift into it. Charges are Bader's, from critic2, and count the hole's own. They're only a rough guide to a shift, since a hole makes its atom's basin swell, and the border between two atoms of one element moves easily. So a species' gain of Bader electrons overstates what the hole draws from the slab, most of all where its atom is bonded to the surface. A bond here is a distance within about 0.4 Å of the sum of two covalent radii. For H that is 0.3 Å, so a line's fragment may be named without an H that bridges to the surface.", "scale": "The calculation gives only differences, so each functional is made to match one measured line of each element, which no shift depends on: Al 2p3/2 at 72.7 eV from the Fermi level in aluminium (as given by Preobrajenski et al., 2021), with HSE06 made to match r²SCAN on AlCl3 gas instead; Cl 2p3/2 at 207.39 eV in HCl gas (as given by Beach, 1985); O 1s at 539.9 eV in H2O gas (as given by Ozaki et al., 2016). ", "known_errors": "Our lab check was on OH, water and small molecules on oxides, half of them on TiO₂. r²SCAN missed 14 measured shifts between two lines of one element in one sample by 0.30 eV on average, or 11% of their mean size (HSE06 by 0.31 eV and PBEsol by 0.29 eV), and by 1.1 at most, and had the right sign in 14 of the 14 of 0.2 eV or more. It missed 4 distances between lines of unlike elements by 0.34 eV on average, or 0.16% (HSE06 by 0.26 eV and PBEsol by 0.53 eV), and by 0.5 at most. That met our own marks. It had no case like this one, with such a species on this sort of substrate, so these values' errors may be larger. The scale of Al is set in a metallic crystal, and carries over to other materials less well. On such scales r²SCAN's binding energies of gases were off from measurements by -0.1 to +0.1 eV for Sn, -1.2 to -0.3 eV for Ti, -1.1 to -0.3 eV for Cr, +0.3 to +0.4 eV for Fe and +0.2 to +0.9 eV for Co (at most 0.3%), and no other element was tested. A distance between such a line and another element's has that error too, and shifts between like compounds should be surer. On the molecules by which we chose the PAW files, r²SCAN's shifts differed on average from those of all-electron PySCF, whose whole core relaxes, by 0.15 eV for Al (6%; 6 molecules; 0.09 eV in the final-state part alone), 0.09 eV for Cl (3%; 7 molecules; 0.03 eV in the final-state part alone) and 0.03 eV for O (2%; 8 molecules; 0.05 eV in the final-state part alone). In tests on a few insulators and semiconductors, a line moved by 0.03 eV on average and 0.16 at most with the holes twice as far apart, at the same coverage (21 holes, in PBEsol); by 0.03 eV on average and 0.10 at most with a thicker slab (9 holes, in PBEsol); by 0.01 eV on average and 0.08 at most with a finer k-mesh (15 holes, in PBEsol); by 0.03 eV on average and 0.13 at most with a cutoff of 600 eV and exact projectors (9 holes, in r²SCAN). Between our thin slabs of one compound, the distance of the substrate's own lines from each other varies by up to about 0.4 eV (0.7 in SrTiO₃). No shift of a surface species from a free molecule was checked against measurements, and such a one also has the error of the face's vacuum level. The lines are for this coverage, and include the field of the species in the other cells. In three PBEsol tests outside metals, a quarter of the coverage moved a line by 0.14 to 0.37 eV, or 14 to 27% of the species' change to the vacuum level. A line also depends on its structure: bonds 0.02 Å shorter moved one molecule's Hf 4f by 0.22 eV.", "not_calculated": "La's line, which charge transfer splits in two.", "substrate": {"about": "Its own lines are of a hole on one atom near the clean slab's middle, which is only 6 Å under its outermost atoms, moved by their initial-state shifts to the mean of that element's atoms there.", "doubt": "The energy of the hole in O was slow to settle, so such a line, and the shifts from it, are less sure.", "binding_energy_eV": {"O 1s": {"r²SCAN": 532.08, "HSE06": 532.0, "PBEsol": 532.34}}, "standard_deviation_of_those_atoms'_levels_in_r²SCAN_eV": {"O": 0.11}, "electronic_permittivity_in_the_slab's_middle_in_r²SCAN": 4.2, "change_of_the_vacuum_level_from_the_clean_face's_in_r²SCAN_eV": 1.13}, "lines": [{"line": "Al 2p3/2", "atom": "Al1", "which_is": "Al in AlCl, bonded to Cl, and to 3 O of the surface", "atoms_like_it_with_itself": 1, "bond_lengths_ang": {"Cl": [2.15], "surface O": [1.74, 1.74, 1.84]}, "height_over_the_clean_face's_outermost_heavy_atom_ang": 0.6, "doubt": "Its energy was slow to settle, as La₂O₃'s is without a hole too, and so is a little less sure.", "binding_energy_eV": {"r²SCAN": 76.7, "HSE06": 76.62, "PBEsol": 76.54}, "shifts": [{"from": "free AlMe2Cl's Al bonded to 2 C and Cl", "eV": {"r²SCAN": -3.75, "HSE06": -3.82, "PBEsol": -3.83}, "initial-state_part_in_r²SCAN_eV": -2.5, "final-state_part_in_r²SCAN_eV": -1.25}], "in_r²SCAN": {"bader_charge_without_and_with_the_hole_e": [2.44, 2.8], "species'_gain_of_bader_electrons_with_the_hole": 0.44, "correction_for_the_hole's_images_already_included_eV": 3.16}}, {"line": "Cl 2p3/2", "atom": "Cl2", "which_is": "Cl in AlCl, bonded to Al", "atoms_like_it_with_itself": 1, "bond_lengths_ang": {"Al": [2.15]}, "height_over_the_clean_face's_outermost_heavy_atom_ang": 2.8, "doubt": "Its energy was slow to settle, as La₂O₃'s is without a hole too, and so is a little less sure.", "binding_energy_eV": {"r²SCAN": 202.57, "HSE06": 202.56, "PBEsol": 202.58}, "shifts": [{"from": "free AlMe2Cl's Cl bonded to Al", "eV": {"r²SCAN": -2.78, "HSE06": -2.77, "PBEsol": -2.79}, "initial-state_part_in_r²SCAN_eV": -1.87, "final-state_part_in_r²SCAN_eV": -0.91}], "in_r²SCAN": {"bader_charge_without_and_with_the_hole_e": [-0.85, 0.01], "species'_gain_of_bader_electrons_with_the_hole": 0.15, "correction_for_the_hole's_images_already_included_eV": 3.51}}, {"line": "O 1s", "atom": "O3", "which_is": "surface O bonded to H and 3 La, and to Al of the species", "atoms_like_it_with_itself": 1, "bond_lengths_ang": {"H": [0.96], "La": [2.95, 2.98, 3.1], "species Al": [1.84]}, "height_over_the_clean_face's_outermost_heavy_atom_ang": 0.1, "doubt": "Its energy was slow to settle, as La₂O₃'s is without a hole too, and so is a little less sure.", "binding_energy_eV": {"r²SCAN": 535.51, "HSE06": 535.45, "PBEsol": 535.45}, "shifts": [{"from": "the substrate's own line", "eV": {"r²SCAN": 3.43, "HSE06": 3.44, "PBEsol": 3.11}, "initial-state_part_in_r²SCAN_eV": 1.66, "final-state_part_in_r²SCAN_eV": 1.77}], "in_r²SCAN": {"bader_charge_without_and_with_the_hole_e": [-1.44, -0.88], "correction_for_the_hole's_images_already_included_eV": 3.1}}, {"line": "O 1s", "atom": "O4", "which_is": "surface O bonded to 2 La, and to Al of the species", "atoms_like_it_with_itself": 2, "bond_lengths_ang": {"La": [2.39, 2.48], "species Al": [1.74]}, "height_over_the_clean_face's_outermost_heavy_atom_ang": -0.1, "doubt": "Its energy was slow to settle, as La₂O₃'s is without a hole too, and so is a little less sure.", "binding_energy_eV": {"r²SCAN": 532.5, "HSE06": 532.43, "PBEsol": 532.69}, "shifts": [{"from": "the substrate's own line", "eV": {"r²SCAN": 0.42, "HSE06": 0.43, "PBEsol": 0.35}, "initial-state_part_in_r²SCAN_eV": -0.23, "final-state_part_in_r²SCAN_eV": 0.65}], "in_r²SCAN": {"bader_charge_without_and_with_the_hole_e": [-1.51, -0.88], "correction_for_the_hole's_images_already_included_eV": 3.01}}], "agreement_of_the_functionals": {"shifts_whose_sign_they_agree_on": 4, "shifts_whose_sign_they_disagree_on": 0, "their_mean_span": "0.13 eV, or 5% of the shifts' mean size"}, "clean_face's_top_atoms'_binding_energies_in_r²SCAN_eV": ["O bonded to H and 2 La, 0.0 Å deep: 534.17", "O bonded to H and 3 La, 0.3 Å deep: 534.66", "O bonded to 4 La, 2.4 Å deep: 532.16", "O bonded to 6 La, 3.3 Å deep: 531.82", "O bonded to 5 La, 3.2 Å deep: 531.90"], "structure": {"about": "In Å, with z along the outward normal. The atoms with lines are numbered, and the rest of the species and the slab's nearest atoms follow.", "cell_ang": [[11.786, 0.0, 0.0], [-5.893, 10.207, 0.0], [0.0, 0.0, 25.0]], "atoms": ["Al1 0.00 0.00 0.00", "Cl2 0.01 -0.11 2.15", "O3 0.01 -1.75 -0.56", "O4 -1.38 0.72 -0.78", "H 0.03 -2.30 0.23", "O 1.36 0.74 -0.79", "La -2.16 -0.86 -2.39", "La -0.01 2.01 -2.41", "H 2.05 -9.80 -0.52", "H -1.73 3.32 -0.52", "La 2.15 -0.86 -2.39", "O 1.62 -9.71 -1.38", "O -1.68 3.61 -1.44", "O -0.01 -0.34 -3.22", "La -0.01 -4.37 -2.21", "O 3.60 -8.77 -3.80", "O 1.71 -3.08 -3.01", "O -1.73 -3.07 -3.01", "La 2.03 -7.57 -2.42"]}, "run_times": ["the ground state of a slab in VASP, in PBEsol and then r²SCAN and then HSE06, with its answer to a field (108 atoms): 4,740 s on 16 vCPUs (Intel Xeon).", "a core hole of a slab in VASP, in PBEsol and then r²SCAN and then HSE06, 4 runs (108 atoms): 2,349 to 2,771 s each on 16 vCPUs (AMD EPYC)."]}